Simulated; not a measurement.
{"material": "amorphous La₂O₃ on 4H-SiC", "family": "amorphous insulators on GaN and silicon carbide", "design": {"channel": "4H-SiC", "host": "La", "guest": null, "share": 0.2, "nitrogen": 0}, "what": "one cell of amorphous La₂O₃", "formula": "La36O54", "method": "Quenched from the melt with the learned potential PET-MAD, which also gave the vibrations, and relaxed with its cell in r²SCAN (our DFT code). The gap with vibrations is from one snapshot, so its difference from the gap at rest is noisy. A gap is at Γ. It passes over one filled level for every 20 anions, and up to as many empty ones that are spread over fewer than ten atoms. The optical permittivity is from r²SCAN in VASP.", "check_against_measurements": {"summary": "Barriers for holes were compared with 18 photoemission values from three groups, mostly of simple oxides on GaN. A change of insulator within one group's values was 0.63 eV off, against 1.03 eV for predicting no change, but among the metal oxides alone it was hardly better than predicting no change. Barriers for electrons failed the same check (1.6 eV off, no better than no change), and oxynitrides, the interface's own dipole and the other properties are unchecked.", "properties": {"barrier for holes": {"bar": "missed, with an error in a change of 0.63 eV, where 0.5 was allowed and predicting no change gives 1.03", "least_change_taken_as_resolved": "0.65 eV"}}, "failed": {"barrier for electrons": "an error in a change of 1.63 eV, against a bar of 0.50 and 1.60 for predicting no change"}}, "caveats": ["The hybrid's gaps of these glasses can miss those of real films by about 2 eV either way. Silica's is 9.9 eV against a measured 8.9 (Afanas'ev and Stesmans, 2000), and MgO's barriers on GaN are 2.3 eV for holes and 0.1 for electrons, against a measured 1.2 and 2.8 (Supardan and colleagues, 2019)."], "caution": "Some of these results are doubtful; see the notes after them.", "quench_ps": 13.8, "partly_crystallised": true, "density_g_cm3": 6.349, "optical_permittivity_zz": 4.423, "gap_ev": {"r2scan": 3.727, "hse06": 4.716, "dielectric_dependent_pbe0": 5.253, "dielectric_dependent_pbe0_with_vibrations": 4.938}, "cations": {"La": {"anions_around": 6.361, "median_bond_angstrom": 2.459}}, "largest_force_left_ev_angstrom": 0.036, "structure_from_learned_potential": {"lattice_angstrom": [[11.495, 0.0, 0.0], [0.0, 11.495, 0.0], [0.0, 0.0, 11.495]], "sites_fractional": [["La", 0.3495, 0.6416, 0.5029], ["O", 0.9069, 0.6611, 0.6348], ["O", 0.3236, 0.4451, 0.1262], ["La", 0.0799, 0.8026, 0.6075], ["La", 0.4482, 0.8724, 0.7018], ["O", 0.0956, 0.0055, 0.5308], ["La", 0.7714, 0.3318, 0.6515], ["O", 0.0613, 0.6873, 0.872], ["O", 0.152, 0.2304, 0.8425], ["O", 0.4101, 0.654, 0.6904], ["O", 0.6701, 0.6927, 0.7689], ["La", 0.2088, 0.0669, 0.7352], ["O", 0.9722, 0.3777, 0.6035], ["O", 0.4415, 0.6466, 0.3063], ["La", 0.146, 0.4134, 0.7168], ["La", 0.0349, 0.2003, 0.5004], ["O", 0.2453, 0.8528, 0.7133], ["La", 0.4837, 0.1584, 0.2013], ["La", 0.2661, 0.3927, 0.3064], ["O", 0.1237, 0.9436, 0.2743], ["O", 0.539, 0.8348, 0.5092], ["La", 0.9565, 0.3619, 0.2221], ["O", 0.2074, 0.2441, 0.6047], ["O", 0.5135, 0.2806, 0.0108], ["O", 0.9978, 0.7465, 0.4059], ["O", 0.7873, 0.1987, 0.8061], ["O", 0.9176, 0.1278, 0.2973], ["La", 0.9669, 0.2493, 0.9276], ["La", 0.5438, 0.5148, 0.7515], ["La", 0.7863, 0.0505, 0.1051], ["La", 0.387, 0.9295, 0.0405], ["La", 0.2671, 0.6934, 0.8455], ["O", 0.352, 0.1972, 0.3533], ["O", 0.8226, 0.2532, 0.0975], ["La", 0.2892, 0.9914, 0.4154], ["O", 0.648, 0.5084, 0.5814], ["O", 0.0271, 0.9531, 0.7759], ["La", 0.9223, 0.9334, 0.3727], ["La", 0.822, 0.6696, 0.1761], ["La", 0.095, 0.5411, 0.0304], ["O", 0.307, 0.1302, 0.088], ["O", 0.4077, 0.0508, 0.581], ["O", 0.8302, 0.4205, 0.377], ["La", 0.9797, 0.5492, 0.474], ["O", 0.4104, 0.9533, 0.2529], ["O", 0.2682, 0.7325, 0.0652], ["O", 0.1003, 0.3211, 0.0764], ["O", 0.8121, 0.9563, 0.9228], ["La", 0.653, 0.8273, 0.9256], ["La", 0.7467, 0.2266, 0.3631], ["La", 0.439, 0.6175, 0.1119], ["O", 0.8193, 0.7236, 0.9774], ["O", 0.1091, 0.2707, 0.3295], ["O", 0.0027, 0.4387, 0.8598], ["O", 0.2408, 0.7991, 0.4537], ["O", 0.0996, 0.5259, 0.2883], ["La", 0.622, 0.0292, 0.5311], ["La", 0.6043, 0.5, 0.3643], ["La", 0.1241, 0.1191, 0.177], ["La", 0.7181, 0.72, 0.57], ["O", 0.3819, 0.0411, 0.8476], ["O", 0.7154, 0.4444, 0.8421], ["O", 0.1589, 0.5847, 0.5843], ["O", 0.4613, 0.3168, 0.7534], ["O", 0.6065, 0.3207, 0.2529], ["O", 0.6176, 0.2385, 0.5298], ["O", 0.5474, 0.7927, 0.1051], ["O", 0.8386, 0.1572, 0.5551], ["O", 0.6418, 0.0535, 0.3206], ["La", 0.308, 0.3061, 0.9711], ["La", 0.8433, 0.0178, 0.7251], ["La", 0.8639, 0.5931, 0.8291], ["La", 0.6828, 0.3906, 0.0498], ["O", 0.4011, 0.4459, 0.4553], ["O", 0.8011, 0.8779, 0.214], ["O", 0.994, 0.0637, 0.04], ["O", 0.0164, 0.7213, 0.1254], ["O", 0.4431, 0.7937, 0.8918], ["O", 0.7087, 0.6755, 0.367], ["La", 0.9894, 0.8586, 0.9674], ["La", 0.5821, 0.8391, 0.2936], ["O", 0.6361, 0.5521, 0.1535], ["La", 0.5569, 0.1502, 0.8547], ["O", 0.7985, 0.9094, 0.5416], ["La", 0.1574, 0.742, 0.2632], ["La", 0.4123, 0.2652, 0.5562], ["O", 0.8954, 0.4975, 0.0841], ["O", 0.2581, 0.4933, 0.8815], ["O", 0.5804, 0.0341, 0.0315], ["O", 0.6282, 0.9802, 0.7389]]}, "structure_after_r2scan": {"lattice_angstrom": [[11.394, -0.235, 0.101], [-0.235, 11.617, 0.064], [0.101, 0.064, 11.594]], "sites_fractional": [["La", 0.3485, 0.6426, 0.5038], ["O", 0.906, 0.6563, 0.634], ["O", 0.344, 0.4309, 0.1275], ["La", 0.0781, 0.8042, 0.6088], ["La", 0.4478, 0.8768, 0.6981], ["O", 0.0967, 0.0031, 0.5312], ["La", 0.7748, 0.3313, 0.6512], ["O", 0.0598, 0.69, 0.8722], ["O", 0.1476, 0.2294, 0.8427], ["O", 0.4134, 0.6562, 0.6883], ["O", 0.6729, 0.6912, 0.7681], ["La", 0.2101, 0.0681, 0.7373], ["O", 0.9755, 0.3733, 0.5975], ["O", 0.4246, 0.6442, 0.3004], ["La", 0.1465, 0.4096, 0.7165], ["La", 0.0364, 0.1966, 0.4995], ["O", 0.244, 0.8522, 0.714], ["La", 0.4801, 0.1604, 0.1993], ["La", 0.2729, 0.3981, 0.307], ["O", 0.1241, 0.9461, 0.2754], ["O", 0.5434, 0.8375, 0.5084], ["La", 0.9612, 0.3712, 0.2232], ["O", 0.2073, 0.2412, 0.6063], ["O", 0.5169, 0.2754, 0.0094], ["O", 0.9967, 0.7428, 0.4056], ["O", 0.7913, 0.2005, 0.8056], ["O", 0.9213, 0.1228, 0.3057], ["La", 0.9658, 0.25, 0.9334], ["La", 0.5417, 0.5111, 0.7494], ["La", 0.7833, 0.0476, 0.1086], ["La", 0.3879, 0.9296, 0.0391], ["La", 0.2695, 0.6923, 0.8422], ["O", 0.3461, 0.1966, 0.3507], ["O", 0.82, 0.2518, 0.1097], ["La", 0.2883, 0.9921, 0.4159], ["O", 0.649, 0.5069, 0.5818], ["O", 0.0275, 0.9539, 0.7781], ["La", 0.9244, 0.9269, 0.3695], ["La", 0.8163, 0.6714, 0.1755], ["La", 0.0911, 0.5494, 0.0255], ["O", 0.3033, 0.1297, 0.0871], ["O", 0.4109, 0.0519, 0.5788], ["O", 0.8278, 0.4266, 0.3744], ["La", 0.9833, 0.5482, 0.4751], ["O", 0.4064, 0.9497, 0.2492], ["O", 0.2657, 0.7234, 0.0628], ["O", 0.0999, 0.3265, 0.0763], ["O", 0.8116, 0.9586, 0.9235], ["La", 0.6532, 0.8251, 0.9214], ["La", 0.7501, 0.228, 0.3594], ["La", 0.4391, 0.6167, 0.1092], ["O", 0.8176, 0.7241, 0.9762], ["O", 0.1062, 0.2814, 0.3318], ["O", 0.9978, 0.4373, 0.8557], ["O", 0.2425, 0.7991, 0.4551], ["O", 0.1078, 0.5315, 0.2865], ["La", 0.6305, 0.0306, 0.5296], ["La", 0.605, 0.4955, 0.3657], ["La", 0.1217, 0.1244, 0.1831], ["La", 0.7187, 0.7193, 0.5685], ["O", 0.3801, 0.041, 0.8476], ["O", 0.7074, 0.4437, 0.8445], ["O", 0.1603, 0.5809, 0.586], ["O", 0.4557, 0.3126, 0.7528], ["O", 0.6069, 0.3191, 0.2559], ["O", 0.6206, 0.2392, 0.5274], ["O", 0.5527, 0.7908, 0.1037], ["O", 0.836, 0.1582, 0.5571], ["O", 0.6413, 0.0545, 0.3187], ["La", 0.31, 0.306, 0.969], ["La", 0.8458, 0.021, 0.7266], ["La", 0.8609, 0.5933, 0.8287], ["La", 0.6843, 0.3901, 0.0542], ["O", 0.4019, 0.446, 0.4612], ["O", 0.7983, 0.8773, 0.2135], ["O", 0.9923, 0.0634, 0.047], ["O", 0.0153, 0.7254, 0.1263], ["O", 0.4425, 0.7986, 0.8899], ["O", 0.7002, 0.6775, 0.3672], ["La", 0.9861, 0.8611, 0.9676], ["La", 0.5753, 0.8388, 0.2932], ["O", 0.6343, 0.5492, 0.1545], ["La", 0.5588, 0.1514, 0.8551], ["O", 0.8065, 0.9086, 0.547], ["La", 0.1608, 0.7445, 0.2615], ["La", 0.4149, 0.2629, 0.5554], ["O", 0.893, 0.4999, 0.084], ["O", 0.2608, 0.4934, 0.8813], ["O", 0.5756, 0.034, 0.0298], ["O", 0.6299, 0.9831, 0.7382]]}, "notes_on_the_results": {"known_limit": "Against 12 measured cases on GaN and SiC, ten of this method's conduction edges were within about 0.8 eV, as often high as low. MgO's was about 3 eV too low, and that of an oxide of Al and Ti 1.5 eV too high. So a change in the barrier for electrons between insulators was no better than predicting none. "}, "run_times": ["r²SCAN and HSE06 on the channel's crystal in our DFT code (8 atoms): 8 s on 16 vCPUs (Intel Xeon).", "melt, quench and vibrations of the glass with PET-MAD, 6 runs (90 atoms): 837 to 2,904 s each on 4 vCPUs (AMD EPYC, Intel Xeon).", "r²SCAN relaxation of the glass in our DFT code, 6 runs (90 atoms): 275 to 450 s each on 16 vCPUs (AMD EPYC, Intel Xeon).", "levels of the glass in our DFT code, once with HSE06 and twice with dielectric-dependent PBE0, 6 runs (90 atoms): 260 to 976 s each on 16 vCPUs (AMD EPYC, Intel Xeon).", "melt and quench of the insulator on the channel with PET-MAD, 10 runs (265 atoms): 684 to 1,823 s each on 16 vCPUs (AMD EPYC, Intel Xeon).", "r²SCAN relaxation of the stack in our DFT code, 10 runs (361 atoms): 187 to 464 s each on 16 vCPUs (AMD EPYC, Intel Xeon)."]}